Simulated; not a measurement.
{"formula": "CuPtWO6", "space_group": "Pc", "property": "effective masses", "method": {"name": "r²SCAN without spin–orbit coupling or phonons, as the bare bands' conductivity masses, averaged over each edge's carriers at 300 K", "program": "The DFT code and BoltzTraP2 26.3.1"}, "notes": ["A carrier's mass is the harmonic mean over directions.", "The distance to the next band is the least at one k-point, among the states within 0.1 eV of the edge.", "Spin–orbit coupling on its heavy atoms can change the masses markedly.", "The moments are held in their order, which a real crystal may have lost at 300 K. Another order, even of nearly the same energy, can halve or double a heavy mass.", "The remaining notes are on the crystal's structure and ground state.", "r²SCAN binds monovalent Cu in oxides too weakly against divalent Cu and the metal, by about 0.1 eV for each Cu atom in our test against measurement. So it makes Cu₂O unstable against CuO and Cu, though the real one is stable.", "r²SCAN can choose the wrong magnetic order, or give one to a crystal that really has none."], "caution": "Some of these results are doubtful; see the notes after them.", "values": {"electron_mass_mₑ": 3.4, "electron_masses_by_direction_mₑ": {"at 20° from c": 2.0, "along b": 3.9, "at 20° from the normal to the bc plane": 6.7}, "electron_density_of_states_mass_mₑ": 5.9, "effective_density_of_conduction_states_at_300_K_per_cm3": 3.6e+20, "distance_to_the_next_conduction_band_of_its_spin_eV": 0.02, "hole_mass_mₑ": 4.3, "hole_masses_by_direction_mₑ": {"at 4° from the normal to the ab plane": 1.9, "at 4° from a": 8.6, "along b": 17}, "hole_density_of_states_mass_mₑ": 7.1, "effective_density_of_valence_states_at_300_K_per_cm3": 4.8e+20, "distance_to_the_next_valence_band_of_its_spin_eV": 0.09}, "structure": {"cell": {"a": 4.621, "b": 4.636, "c": 10.144, "beta": 115.64}, "sites": [["Cu", "2a", 0, 0.2492, 0], ["Pt", "2a", 0.327, 0.2639, 0.3313], ["W", "2a", 0.6672, 0.2405, 0.6696], ["O", "2a", 0.0218, 0.4287, 0.8265], ["O", "2a", 0.3203, 0.0577, 0.5046], ["O", "2a", 0.3798, 0.4722, 0.172], ["O", "2a", 0.6087, 0.029, 0.8116], ["O", "2a", 0.6977, 0.4315, 0.5063], ["O", "2a", 0.9665, 0.0673, 0.164]], "relaxed_in": "r²SCAN", "starting_structure": "a calculated one from the Alexandria database"}, "ground_state": {"method": "r²SCAN", "program": "dft", "energy_above_hull_meV_per_atom": 71, "magnetic_order": "antiferromagnetic"}, "notes_on_the_results": {"notes": ["HSE06 puts a band edge in another valley, so the masses may differ from these.", "The gap of these bands, 0.59 eV, is well under HSE06's, 2.27, but HSE06 can overstate the gaps of such compounds, so either may be the nearer.", "The magnetic cell is twice as large as the crystal's primitive cell. That folds the bands, so the next band can be the same one, brought from another wavevector.", "The remaining notes are on the crystal's structure and ground state.", "The crystal's relaxation began in space group P4_2nm with 18 atoms in the primitive cell, and didn't keep that symmetry.", "Without a U, the gap in r²SCAN of a compound with moments on an open d shell can be several times too narrow."], "on_the_method": {"known_error": "We have no test on magnets or on bands as narrow as its electrons' and holes', whose masses depend strongly on the functional, and whose real carriers often hop as small polarons."}}, "run_times": {"this_property": ["r²SCAN single point with band energies, 6 runs (36 atoms, 256 k-points, spin-polarised): from 2.5 min (bands at 48 k-points) to 7.2 min (bands at 320 k-points) on 16 vCPUs, summing to 30 min.", "BoltzTraP2, band interpolation and Boltzmann transport (36 atoms, 14 bands, 543 irreducible k-points): 6 s on 4 vCPUs (Intel Xeon).", "Together these used 8.0 vCPU-hours."]}}